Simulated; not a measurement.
{"formula": "Sb2Te3", "space_group": "C2/m", "property": "point defect", "of": {"defect": "Al on Sb's site", "site": ["Sb", "4i", 0.2352, 0, 0.6837]}, "method": {"name": "r²SCAN+rVV10 supercell at one k-point, searched from several starting structures in PBEsol, corrected for its size, and set against HSE06's band edges", "program": "VASP 6.6.1, with our DFT code for the band edges and the permittivity, and pydefect 0.10.1 for the correction", "known_error": "This sort of defect wasn't checked systematically, but donors' levels deeper than 0.1 eV were 0.4 eV from measured ones on average, and anion vacancies' 0.6 eV; formation energies were 0.5 eV off for Schottky and Frenkel pairs, nearly all in halides, and a like calculation of neutral oxygen vacancies was 0.8 eV off."}, "notes": ["Only the nearest neighbours are listed, so longer bonds may be left out.", "The remaining notes are on the crystal's structure and ground state.", "Without spin–orbit coupling, a narrow gap in r²SCAN+rVV10 of a compound of Sb, Te, Hg or Tl can be too wide as well as too narrow.", "With spin–orbit coupling a gap in r²SCAN+rVV10 is usually too narrow, so it needn't be nearer the real one than the gap without."], "caution": "Some of these results are doubtful; see the notes after them.", "values": {"host_band_gap_eV": 0.52, "stable_charges": [0, -2], "further_charges_may_be_stable": true, "transition_levels": [{"charges": "0/-2", "above_valence_band_eV": 0.15, "below_conduction_band_eV": 0.37}], "formation_energy_with_fermi_level_at_valence_band_top_eV": {"0": 0.43, "-2": 0.73}, "formation_energy_with_fermi_level_in_mid_gap_eV": 0.21, "growth_for_these_energies": {"favours_the_defect": "most", "chemical_potentials_from_elements_at_0_K_eV": {"Al": -1.34, "Sb": -0.24}, "in_equilibrium_with": ["solid Sb₈Te₉", "solid Al₂Te₅ from the Materials Project"]}}, "structure": {"cell": {"a": 15.457, "b": 4.247, "c": 10.175, "beta": 95.4}, "sites": [["Sb", "4i", 0.0185, 0, 0.2855], ["Sb", "4i", 0.2352, 0, 0.6837], ["Te", "4i", 0.1698, 0, 0.1454], ["Te", "4i", 0.3638, 0, 0.5035], ["Te", "4i", 0.427, 0, 0.1381]], "relaxed_in": "r²SCAN+rVV10", "starting_structure": "a calculated one from the Materials Project"}, "ground_state": {"method": "r²SCAN+rVV10", "program": "our DFT code", "energy_above_hull_meV_per_atom": 35, "magnetic_order": "none"}, "notes_on_the_results": {"notes": ["Charges from 0 to −2 were calculated, in a supercell of 50 atoms whose images lie 10.2 Å apart. There, at one mean-value k-point, away from Γ, VASP relaxed nine defect structures with PBEsol, and then, with r²SCAN+rVV10, the best at each charge that the defect held. A relaxation stops, often at its first step in the second functional, once it is predicted to gain under 4 meV more in the first or 8 meV in the second, and that gain is counted. One that runs out of steps may have up to 50 meV left. The size correction (after Kumagai and Oba) uses a static permittivity of 17 to 183 by axis, from our DFT code's perturbation theory with r²SCAN. That functional gives this crystal a direct gap of only 0.43 eV, so the permittivity is a rough one, from a coarse k-mesh that avoids the points of high symmetry. Of two sites it is on the one that is lowest at a charge of −2, by 0.84 eV in PBEsol. Its other charges were started only there, and on another site its levels may differ.", "Aligned by the mean electrostatic potential, HSE06's valence-band top lies 0.12 eV below r²SCAN+rVV10's, and its conduction-band bottom 0.09 eV above r²SCAN+rVV10's, whose gap is 0.30 eV with the supercell's settings. These values leave out spin–orbit coupling, which narrows the ground state's gap by 0.11 eV. Unless it is said below, a deep level stays put while those edges move, so its depth changes by that edge's shift.", "The level (0/−2) takes more than one electron at once (negative U), and there the charge −1 lies 0.14 eV higher by a hydrogen-like estimate.", "At a charge of −2, it has 3 Te at 2.59 to 2.66 Å and 1 Sb at 2.69 Å, where Sb had 5 Te at 2.83 to 3.15 Å (of which 2 Te are now 3.72 Å away), and lies 0.5 Å off the site, and one Sb atom has moved 1.6 Å towards the defect's site. At a charge of 0, it has 5 Te at 2.59 to 2.83 Å, where Sb had 5 Te at 2.83 to 3.15 Å, and lies 0.5 Å off the site.", "These energies put the crystal 5 meV per atom above its competing phases of other formulas, which is within the functional's error, so it is taken as level with them, which narrows the chemical potentials' range or fixes them.", "No run was made at a positive charge, since the search stops where PBEsol shows no level of the defect's own for more holes, so such a state isn't ruled out.", "With the Fermi level less than 0.15 eV below the conduction-band bottom its energy is below zero, so it would form until it had pushed the Fermi level back.", "The remaining notes are on the crystal's structure and ground state.", "The crystal lies 35 meV per atom above another structure of this formula, a measured one (COD 9007590) in space group R-3m, whose strongest bonds, judged by their lengths, form layers."]}, "run_times": {"this_property": ["Our DFT code, r²SCAN single point, 2 runs (10 atoms): 9 s (36 k-points) and 16 s (120 k-points) on 4 vCPUs (AMD EPYC).", "Our DFT code, r²SCAN single point with band energies, 4 runs (10 atoms, 81 k-points): from 7 s (bands at 68 k-points) to 13 s (bands at 132 k-points) on 16 vCPUs (AMD EPYC), summing to 39 s.", "Our DFT code, r²SCAN single point with band energies, 3 runs (10 atoms): from 7 s (60 k-points, bands at 4 k-points) to 18 s (81 k-points, bands at 30 k-points) on 4 vCPUs (AMD EPYC), summing to 38 s.", "Our DFT code, HSE06 single point with band energies (10 atoms, 60 k-points, bands at 11 k-points): 5.7 min on 16 vCPUs (AMD EPYC).", "Our DFT code, r²SCAN DFPT permittivity and Born charges with their ground state (10 atoms, 30 k-points): 2.9 min on 16 vCPUs (AMD EPYC).", "Our DFT code, r²SCAN DFPT Γ-point phonons with their ground state (10 atoms, 30 k-points): 6.9 min on 16 vCPUs (AMD EPYC).", "pydefect, finite-size charge corrections, 7 runs: 2 to 3 s each on 4 vCPUs, summing to 16 s.", "Its runs, timed or not, include those on the perfect crystal, and any on an element, but not those behind its hull of competing phases."]}}